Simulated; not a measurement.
{"property": "core-level binding energies and their shifts (XPS)", "surface": "bare W(110)", "species": "MgCp2 (bis(cyclopentadienyl)magnesium), adsorbed whole. Its Mg is bonded to 4 W of the surface; 4 of its C are each bonded to 1 W of the surface; 2 of its C are each bonded to 3 W of the surface; 2 of its H are each bonded to 1 W of the surface. Within the adsorbate 6 Mg–C bonds opened.", "structure_from": "r²SCAN+rVV10 in our DFT code relaxed it, after a search with a learned potential. It's the lowest structure found in which the adsorbate stays whole, and its reactions, which may lead lower, weren't searched for. In that functional it lies at -3.10 eV from the clean slab and the free adsorbate.", "series": ["Core levels after adsorption of the compounds MCp2 on bare W(110), changing the central atom M", "Core levels after adsorption of MgCp2 on the close-packed faces of bare metals, changing the metal", "Core levels after adsorption of MgCp2 on the metals, nitrides and oxides that meet in selective deposition, changing the surface"], "slab": "The slab was cut from the bulk crystal, with 4 atomic layers. The lowest 2 are held at the bulk's places. Here its cell has 64 W, Mg, 10 C and 10 H in all, on 1.13 nm², which makes 0.88 of the added species per nm².", "definition": "A binding energy is the energy that takes one electron out of that atom's core shell, with the other electrons relaxed and the nuclei held, as in the main line of an X-ray photoelectron spectrum (XPS). It counts from the Fermi level. For a shift from a gas, the clean face's work function is added. A shift is this line less the other, so that a positive one is a higher binding energy. Its initial-state part is the change in the depth of the shell's Kohn–Sham level without a hole, and its final-state part is the rest, which is negative where the hole is better screened. Satellites, multiplets and vibrations are left out.", "method": "Plane-wave PAW DFT in VASP 6.6.1, in r²SCAN, RPBE and PBEsol, all on that one structure, with a cutoff of 450 eV, real-space projectors, Gaussian smearing of 0.15 eV, a Γ-centred 3×3 mesh, and the Coulomb kernel cut off across the vacuum. The PAW files are W_sv_GW, Mg_GW, C and H. Each energy is the difference of two self-consistent total energies, with and without the hole (ΔSCF). The hole is spherical and has no spin, and the rest of the core is frozen. The runs have no spin. The electron goes to the Fermi level. Our own classical correction, for a charge and its mirror image with the calculated dipole, takes out the repulsion of the hole's periodic images. Charges are Bader's, from critic2, and count the hole's own. They're only a rough guide to a shift, since a hole makes its atom's basin swell, and the border between two atoms of one element moves easily. So a species' gain of Bader electrons overstates what the hole draws from the slab, most of all where its atom is bonded to the surface. A bond here is a distance within about 0.4 Å of the sum of two covalent radii.", "scale": "The calculation gives only differences, so each functional is made to match one measured line of each element, which no shift depends on: Mg 2p3/2 at 49.5 eV from the Fermi level in magnesium (as given by the X-Ray Data Booklet); C 1s at 290.84 eV in CH4 gas (as given by Wang and Chong, 2025); W 4f7/2 at 31.4 eV from the Fermi level in tungsten (as given by the X-Ray Data Booklet).", "known_errors": "Our lab check was on faces of metals, clean and with atoms or small molecules. r²SCAN missed 19 measured shifts of the substrate's own top atoms by 0.07 eV on average, or 20% of their mean size (RPBE by 0.06 eV and PBEsol by 0.06 eV), and by 0.1 at most, and had the right sign in 15 of the 15 of 0.2 eV or more. It missed 34 binding energies by 0.20 eV on average, or 0.05% (RPBE by 0.26 eV and PBEsol by 0.27 eV), and by 0.7 at most. In a change of those from one species or surface to another it missed by 0.29 eV, or 23% of the changes' mean size. That met our own marks. It had no case like this one, with such a species on this sort of substrate, so these values' errors may be larger. The scale of Mg is set in a metallic crystal, and carries over to other materials less well. On such scales r²SCAN's binding energies of gases were off from measurements by -0.1 to +0.1 eV for Sn, -1.2 to -0.3 eV for Ti, -1.1 to -0.3 eV for Cr, +0.3 to +0.4 eV for Fe and +0.2 to +0.9 eV for Co (at most 0.3%), and no other element was tested. A distance between such a line and another element's has that error too, and shifts between like compounds should be surer. On the molecules by which we chose the PAW files, r²SCAN's shifts differed on average from those of all-electron PySCF, whose whole core relaxes, by 0.29 eV for Mg (12%; 4 molecules; 0.07 eV in the final-state part alone), 0.05 eV for C (1%; 10 molecules; 0.03 eV in the final-state part alone) and 0.07 eV for W (1%; 4 molecules; 0.03 eV in the final-state part alone). In tests on Al, Cu or Ru, a line moved by 0.02 eV on average and 0.07 at most with the holes twice as far apart, at the same coverage (6 holes, in PBEsol); by 0.01 eV on average and 0.02 at most with a finer k-mesh (6 holes, in PBEsol); by 0.04 eV on average and 0.14 at most with a cutoff of 600 eV and exact projectors (6 holes, in r²SCAN). At the top of a tall species the holes' distance moved one by 0.11 eV. No thicker slab of a metal was tested. No shift of a surface species from a free molecule was checked against measurements, and such a one also has the error of the face's vacuum level. The lines are for this coverage, and include the field of the species in the other cells. In three PBEsol tests outside metals, a quarter of the coverage moved a line by 0.14 to 0.37 eV, or 14 to 27% of the species' change to the vacuum level. A line also depends on its structure: bonds 0.02 Å shorter moved one molecule's Hf 4f by 0.22 eV.", "doubts_on_the_structure": ["It counts as whole, but has 6 Mg–C bonds stretched by over 18%, and so has gone part of the way to a reaction."], "substrate": {"about": "Its own lines are of a hole in a supercell of 64 atoms of the bulk crystal, at the slab's calculated lattice. The scales' crystals have lattices of their own, so even a pure metal's line can differ a little from the one that sets its scale.", "binding_energy_eV": {"W 4f7/2": {"r²SCAN": 31.39, "RPBE": 31.39, "PBEsol": 31.39}}, "clean_face's_work_function_eV": {"r²SCAN": 4.92, "RPBE": 4.68, "PBEsol": 4.92}, "work_function_with_the_species_in_r²SCAN_eV": 3.57}, "lines": [{"line": "Mg 2p3/2", "atom": "Mg1", "which_is": "Mg in MgCp2, bonded to 2 C, and to 4 W of the surface", "atoms_like_it_with_itself": 1, "bond_lengths_ang": {"C": [2.25, 2.25], "surface W": [2.79, 2.8, 3.0, 3.0]}, "height_over_the_clean_face's_outermost_heavy_atom_ang": 2.2, "binding_energy_eV": {"r²SCAN": 49.78, "RPBE": 49.77, "PBEsol": 49.69}, "shifts": [{"from": "free MgCp2's Mg bonded to 10 C", "eV": {"r²SCAN": -1.97, "RPBE": -2.06, "PBEsol": -1.89}, "initial-state_part_in_r²SCAN_eV": 0.96, "final-state_part_in_r²SCAN_eV": -2.93}], "in_r²SCAN": {"bader_charge_without_and_with_the_hole_e": [1.54, 1.29], "species'_gain_of_bader_electrons_with_the_hole": 1.24, "correction_for_the_hole's_images_already_included_eV": 0.0}}, {"line": "C 1s", "atom": "C2", "which_is": "C in MgCp2, bonded to H and 2 C, and to 3 W of the surface", "atoms_like_it_with_itself": 2, "bond_lengths_ang": {"H": [1.15], "C": [1.5, 1.5], "surface W": [2.29, 2.47, 2.51]}, "height_over_the_clean_face's_outermost_heavy_atom_ang": 1.8, "binding_energy_eV": {"r²SCAN": 284.69, "RPBE": 284.74, "PBEsol": 284.86}, "shifts": [{"from": "free MgCp2's C bonded to H, 2 C and Mg", "eV": {"r²SCAN": -0.37, "RPBE": -0.47, "PBEsol": -0.3}, "initial-state_part_in_r²SCAN_eV": 2.53, "final-state_part_in_r²SCAN_eV": -2.9}], "in_r²SCAN": {"bader_charge_without_and_with_the_hole_e": [-0.44, -1.2], "species'_gain_of_bader_electrons_with_the_hole": 0.8, "correction_for_the_hole's_images_already_included_eV": 0.0}}, {"line": "C 1s", "atom": "C3", "which_is": "C in MgCp2, bonded to H and 2 C, and to W of the surface", "atoms_like_it_with_itself": 4, "bond_lengths_ang": {"H": [1.09], "C": [1.44, 1.5], "surface W": [2.26]}, "height_over_the_clean_face's_outermost_heavy_atom_ang": 2.4, "binding_energy_eV": {"r²SCAN": 283.76, "RPBE": 283.81, "PBEsol": 283.93}, "shifts": [{"from": "free MgCp2's C bonded to H, 2 C and Mg", "eV": {"r²SCAN": -1.3, "RPBE": -1.4, "PBEsol": -1.23}, "initial-state_part_in_r²SCAN_eV": 1.38, "final-state_part_in_r²SCAN_eV": -2.68}], "in_r²SCAN": {"bader_charge_without_and_with_the_hole_e": [-0.29, -1.22], "species'_gain_of_bader_electrons_with_the_hole": 0.79, "range_of_the_like_atoms'_initial-state_shifts_from_this_one_eV": [0.0, 0.32], "correction_for_the_hole's_images_already_included_eV": -0.01}}, {"line": "C 1s", "atom": "C4", "which_is": "C in MgCp2, bonded to H, 2 C and Mg", "atoms_like_it_with_itself": 2, "bond_lengths_ang": {"H": [1.09], "C": [1.37, 1.47], "Mg": [2.25]}, "height_over_the_clean_face's_outermost_heavy_atom_ang": 3.5, "binding_energy_eV": {"r²SCAN": 284.29, "RPBE": 284.28, "PBEsol": 284.39}, "shifts": [{"from": "free MgCp2's C bonded to H, 2 C and Mg", "eV": {"r²SCAN": -0.77, "RPBE": -0.93, "PBEsol": -0.78}, "initial-state_part_in_r²SCAN_eV": 1.68, "final-state_part_in_r²SCAN_eV": -2.45}], "in_r²SCAN": {"bader_charge_without_and_with_the_hole_e": [-0.24, -1.35], "species'_gain_of_bader_electrons_with_the_hole": 0.77, "correction_for_the_hole's_images_already_included_eV": -0.02}}, {"line": "C 1s", "atom": "C5", "which_is": "C in MgCp2, bonded to H and 2 C", "atoms_like_it_with_itself": 2, "bond_lengths_ang": {"H": [1.08], "C": [1.37, 1.44]}, "height_over_the_clean_face's_outermost_heavy_atom_ang": 3.4, "binding_energy_eV": {"r²SCAN": 284.31, "RPBE": 284.27, "PBEsol": 284.37}, "shifts": [{"from": "free MgCp2's C bonded to H, 2 C and Mg", "eV": {"r²SCAN": -0.74, "RPBE": -0.94, "PBEsol": -0.8}, "initial-state_part_in_r²SCAN_eV": 1.93, "final-state_part_in_r²SCAN_eV": -2.67}], "in_r²SCAN": {"bader_charge_without_and_with_the_hole_e": [-0.04, -1.22], "species'_gain_of_bader_electrons_with_the_hole": 0.79, "correction_for_the_hole's_images_already_included_eV": -0.02}}, {"line": "W 4f7/2", "atom": "W6", "which_is": "surface W bonded to 10 W, and to 2 C and Mg of the species", "atoms_like_it_with_itself": 2, "bond_lengths_ang": {"W": "2.72 to 3.23", "species C": [2.33, 2.47], "species Mg": [3.0]}, "height_over_the_clean_face's_outermost_heavy_atom_ang": 0.2, "binding_energy_eV": {"r²SCAN": 31.29, "RPBE": 31.29, "PBEsol": 31.29}, "shifts": [{"from": "the substrate's own line", "eV": {"r²SCAN": -0.1, "RPBE": -0.1, "PBEsol": -0.1}, "initial-state_part_in_r²SCAN_eV": 0.05, "final-state_part_in_r²SCAN_eV": -0.15}], "in_r²SCAN": {"bader_charge_without_and_with_the_hole_e": [0.21, -0.4], "correction_for_the_hole's_images_already_included_eV": 0.0}}, {"line": "W 4f7/2", "atom": "W7", "which_is": "surface W bonded to H and 10 W, and to C of the species", "atoms_like_it_with_itself": 2, "bond_lengths_ang": {"H": [2.03], "W": "2.65 to 3.21", "species C": [2.29]}, "height_over_the_clean_face's_outermost_heavy_atom_ang": 0.0, "binding_energy_eV": {"r²SCAN": 31.08, "RPBE": 31.11, "PBEsol": 31.11}, "shifts": [{"from": "the substrate's own line", "eV": {"r²SCAN": -0.31, "RPBE": -0.29, "PBEsol": -0.28}, "initial-state_part_in_r²SCAN_eV": -0.18, "final-state_part_in_r²SCAN_eV": -0.13}], "in_r²SCAN": {"bader_charge_without_and_with_the_hole_e": [0.18, -0.42], "correction_for_the_hole's_images_already_included_eV": 0.0}}, {"line": "W 4f7/2", "atom": "W8", "which_is": "surface W bonded to 10 W, and to 2 C of the species", "atoms_like_it_with_itself": 2, "bond_lengths_ang": {"W": "2.72 to 3.23", "species C": [2.26, 2.51]}, "height_over_the_clean_face's_outermost_heavy_atom_ang": 0.2, "binding_energy_eV": {"r²SCAN": 31.32, "RPBE": 31.31, "PBEsol": 31.32}, "shifts": [{"from": "the substrate's own line", "eV": {"r²SCAN": -0.07, "RPBE": -0.08, "PBEsol": -0.07}, "initial-state_part_in_r²SCAN_eV": 0.08, "final-state_part_in_r²SCAN_eV": -0.15}], "in_r²SCAN": {"bader_charge_without_and_with_the_hole_e": [0.32, -0.27], "correction_for_the_hole's_images_already_included_eV": 0.0}}, {"line": "W 4f7/2", "atom": "W9", "which_is": "surface W bonded to 10 W, and to Mg of the species", "atoms_like_it_with_itself": 2, "bond_lengths_ang": {"W": "2.62 to 3.26", "species Mg": [2.8]}, "height_over_the_clean_face's_outermost_heavy_atom_ang": -0.1, "binding_energy_eV": {"r²SCAN": 30.86, "RPBE": 30.9, "PBEsol": 30.92}, "shifts": [{"from": "the substrate's own line", "eV": {"r²SCAN": -0.53, "RPBE": -0.49, "PBEsol": -0.47}, "initial-state_part_in_r²SCAN_eV": -0.37, "final-state_part_in_r²SCAN_eV": -0.16}], "in_r²SCAN": {"bader_charge_without_and_with_the_hole_e": [-0.27, -0.86], "correction_for_the_hole's_images_already_included_eV": 0.0}}], "agreement_of_the_functionals": {"shifts_whose_sign_they_agree_on": 7, "shifts_whose_sign_they_disagree_on": 0, "other_shifts_within_0.1_eV_of_zero_in_one_or_more": 2, "their_mean_span": "0.11 eV, or 16% of the shifts' mean size"}, "clean_face's_top_atoms'_binding_energies_in_r²SCAN_eV": ["W bonded to 10 W, 0.0 Å deep: 31.16", "W bonded to 14 W, 2.2 Å deep: 31.40"], "structure": {"about": "In Å, with z along the outward normal. The atoms with lines are numbered, and the rest of the species and the slab's nearest atoms follow.", "cell_ang": [[10.951, 0.0, 0.0], [-3.65, 10.325, 0.0], [0.0, 0.0, 21.0]], "atoms": ["Mg1 0.00 0.00 0.00", "C2 1.71 -3.09 -0.37", "C3 -0.42 3.66 0.17", "C4 0.83 -1.66 1.28", "C5 -0.03 -2.73 1.17", "W6 1.81 -1.27 -2.03", "W7 2.79 -3.87 -2.23", "W8 0.01 3.85 -2.04", "W9 0.97 1.31 -2.27", "C -0.82 1.66 1.28", "C -1.87 1.75 0.25", "C -1.70 3.10 -0.37", "C 0.04 2.73 1.17", "H -0.82 0.94 2.09", "H -2.88 1.43 0.52", "H -2.63 3.75 -0.22", "H -0.36 4.71 0.43", "H 0.90 2.91 1.79", "C 1.88 -1.74 0.25", "C 0.42 -3.65 0.17", "H 2.64 -3.74 -0.22", "H 2.88 -1.42 0.51", "H 0.83 -0.94 2.09", "H -0.90 -2.90 1.80", "H 0.36 -4.71 0.43", "W -2.78 3.88 -2.23", "W -0.01 -3.84 -2.04", "W -1.81 1.27 -2.03", "W 1.82 2.61 -4.38", "W 0.00 0.00 -4.36", "W 3.64 -2.56 -4.36", "W 1.83 -5.16 -4.35", "W 3.66 1.29 -2.21", "W 5.48 -3.88 -2.21", "W 2.74 3.87 -2.21", "W -0.97 -1.31 -2.27", "W 4.59 -1.28 -2.22", "W -0.92 2.59 -4.36", "W 0.92 -2.59 -4.36", "W 2.74 0.01 -4.38", "W 0.92 5.17 -4.38", "W 6.36 1.29 -2.22", "W -5.48 3.89 -2.21"]}, "run_times": ["the ground state of a slab in VASP, in PBEsol and then RPBE and then r²SCAN (85 atoms): 6,537 s on 16 vCPUs (Intel Xeon).", "a core hole of a slab in VASP, in PBEsol and then RPBE and then r²SCAN, 9 runs (85 atoms): 3,363 to 12,508 s each on 16 vCPUs (AMD EPYC, Intel Xeon)."]}